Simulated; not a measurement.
{"formula": "SnClF3", "space_group": "R-3", "property": "spin–orbit splittings at the band edges", "method": {"name": "r²SCAN with spin–orbit coupling", "program": "dft", "known_error": "In our tests on 11 semiconductors with no atom heavier than tellurium, r²SCAN's split-off energies were typically 5% under the measured ones (in Carrier and Wei, arXiv:cond-mat/0403409), while its gaps are usually too narrow, and its spin splittings have had only one test against measurement (Sakano et al., arXiv:1205.3005)."}, "notes": ["The bands, and so the gap, were made self-consistent with spin–orbit coupling, with no atom moved.", "The crystal has an inversion, which with time reversal keeps every level twofold, so no band's spins are split.", "Coordinates of k are in the reciprocal axes of the conventional cell.", "The remaining notes are on the crystal's structure and ground state.", "The gap of a halide in r²SCAN+rVV10 is typically 25 to 35% too narrow, by our tests."], "caution": "The crystal's structure or ground state is in some doubt; see the notes after the results.", "structure": {"cell": {"a": 5.696, "c": 20.127}, "sites": [["Sn", "6c", 0, 0, 0.1926], ["Cl", "6c", 0, 0, 0.306], ["F", "18f", 0.0144, 0.279, 0.1272]], "relaxed_in": "r²SCAN+rVV10", "starting_structure": "a calculated one from the Alexandria database"}, "values": {"r²SCAN_gap_without_the_coupling_eV": 2.82, "r²SCAN_gap_with_the_coupling_eV": 2.83, "valence_top_at": "near k = (0.23, 0.38, 0.73)", "conduction_bottom_at": "Γ", "valence_spin_splitting_meV": 0, "valence_spin_splitting_coefficient_α_eV_Å": 0, "conduction_spin_splitting_meV": 0, "conduction_spin_splitting_coefficient_α_eV_Å": 0}, "ground_state": {"method": "r²SCAN+rVV10", "program": "dft", "energy_above_hull_meV_per_atom": 77, "magnetic_order": "none"}, "notes_on_the_results": {"notes": ["Without the coupling, neither edge is a threefold level that lies clear of the other bands, so no split-off energy is given.", "The remaining notes are on the crystal's structure and ground state.", "Another structure of this formula, one from our own calculations in space group P4/nmm, lies 69 meV per atom below the crystal."]}, "run_times": {"this_property": ["r²SCAN single point, 2 runs (10 atoms): 10 s (4×4×4 k-mesh) and 14 s (245 k-points) on 4 vCPUs (Intel Xeon).", "r²SCAN single point with band energies, 2 runs (10 atoms, 4×4×4 k-mesh): 12 s (bands at 18 k-points) and 13 s (bands at 69 k-points) on 4 vCPUs (Intel Xeon).", "r²SCAN+SOC single point with band energies (10 atoms, 4×4×4 k-mesh, with a search for the band edges over many further k-points): 8 s on 16 vCPUs (Intel Xeon).", "Together these used 5.4 vCPU-minutes."]}}